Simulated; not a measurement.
{"formula": "PbTe", "space_group": "Fm-3m", "property": "spin–orbit splittings at the band edges", "method": {"name": "r²SCAN with spin–orbit coupling", "program": "dft", "known_error": "In our tests on 11 semiconductors with no atom heavier than tellurium, r²SCAN's split-off energies were typically 5% under the measured ones (in Carrier and Wei, arXiv:cond-mat/0403409), while its gaps are usually too narrow, and its spin splittings have had only one test against measurement (Sakano et al., arXiv:1205.3005)."}, "notes": ["The bands, and so the gap, were made self-consistent with spin–orbit coupling, with no atom moved.", "The crystal has an inversion, which with time reversal keeps every level twofold, so no band's spins are split.", "The remaining notes are on the crystal's structure and ground state.", "The ground state's two gaps alone don't show whether spin–orbit coupling has inverted the bands.", "Without spin–orbit coupling, the gap in r²SCAN+rVV10 of a compound of Pb, Bi or Po can be far wider than the real one, as it is in PbTe and Bi₂Te₃.", "With spin–orbit coupling a gap in r²SCAN+rVV10 is usually too narrow, unless the bands are inverted, so it needn't be nearer the real one than the gap without."], "caution": "Some of these results are doubtful; see the notes after them.", "values": {"r²SCAN_gap_without_the_coupling_eV": 1.05, "r²SCAN_gap_with_the_coupling_eV": 0.1, "valence_top_at": "L", "conduction_bottom_at": "L", "valence_spin_splitting_meV": 0, "valence_spin_splitting_coefficient_α_eV_Å": 0, "conduction_spin_splitting_meV": 0, "conduction_spin_splitting_coefficient_α_eV_Å": 0}, "measured": ["The measured band gap is 0.19 eV, at 4 K, taken here to be of the form with space group Fm-3m (quoted by Romero et al., arXiv:0808.3152, 2008).", "A measured gap includes the effects of vibrations and of spin–orbit coupling, which usually narrow it, and an optical one is lower again by the exciton's binding. Where the gap is indirect, a value that isn't said to be direct or indirect may be the lowest direct gap.", "Measured: band gap 0.31 eV (cubic, 298 K).", "Measured: band gap 0.29 eV (bulk).", "Measured: band gap 0.3 eV (rock-salt)."], "structure": {"cell": {"a": 6.492}, "sites": [["Pb", "4a", 0, 0, 0], ["Te", "4b", 0.5, 0.5, 0.5]], "relaxed_in": "r²SCAN+rVV10", "starting_structure": "a calculated one from the Materials Project"}, "ground_state": {"method": "r²SCAN+rVV10", "program": "dft", "energy_above_hull_meV_per_atom": 0, "magnetic_order": "none"}, "notes_on_the_results": {"notes": ["In so narrow a gap the coupling may have inverted the bands, which this calculation doesn't check.", "Without the coupling, the valence edge at L has three levels within 980 meV. With it, the second pair of levels there lies 843 meV lower than the first, and the third 1.43 eV lower. The closest fit to one threefold level has a split-off energy of 752 meV. That doesn't count as a value, since levels so far apart may be unrelated, and fit by chance.", "Without the coupling, the conduction edge at L has three levels within 401 meV. With it, the second pair of levels there lies 1.37 eV higher than the first, and the third 1.77 eV higher. The closest fit to one threefold level has a split-off energy of 1.53 eV. That doesn't count as a value, since levels so far apart may be unrelated, and fit by chance.", "The remaining notes are on the crystal's structure and ground state.", "The crystal's relaxation moved far from the starting structure.", "The crystal's relaxation began in space group Pnma with 8 atoms in the primitive cell, and ended within 0.03 Å of the higher symmetry of space group Fm-3m."]}, "run_times": {"this_property": ["r²SCAN single point, 2 runs (2 atoms): 1 s (5×5×5 k-mesh) and 1 s (8×8×8 k-mesh) on 4 vCPUs (AMD EPYC).", "r²SCAN single point with band energies, 2 runs (2 atoms, 5×5×5 k-mesh): 1 s (bands at 13 k-points) and 2 s (bands at 47 k-points) on 4 vCPUs (AMD EPYC).", "r²SCAN+SOC single point with band energies (2 atoms, 5×5×5 k-mesh, with a search for the band edges): 8 s on 4 vCPUs (AMD EPYC).", "Together these used 52 vCPU-seconds."]}}